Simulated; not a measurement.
{"film": "amorphous In–Ga–Zn oxide (In:Ga:Zn = 5:1:6)", "defect": "one added H", "method": "Plane-wave PAW DFT in VASP 6.6.1, with the potentials In_d, Ga_d_GW, Zn, O and H, at 450 eV, in a periodic amorphous cell of about 72 metal atoms, made self-consistent at the one k-point (¼, ¼, ¼). Each run begins with a rough one in PBEsol, which in a charged cell gives a BRMIX warning, as it starts from neutral atoms. Every run is a single point at a structure that r²SCAN relaxed in our DFT code, in a cell that a learned potential had quenched. A defect's structure is a minimum from a search about one site. It needn't be the lowest there, nor its charge the stable one. The cell has one defect for about 100 O, and a uniform background cancels any charge. Its O are matched to the perfect film's by the least movement, which also names any vacant site, and a distance from the defect is from the nearest of that site and its H. r²SCAN and LAK are meta-GGAs, and HSE06 is a screened hybrid. A shift is a core electron's binding energy, as XPS sees it, less its element's mean in the perfect cell. An initial-state shift has no hole, and is that of the depth of r²SCAN's 1s level, for the metals too. A shift with the hole comes from the cost in total energy of taking an electron from one atom's O 1s, In 3d, Ga 2p or Zn 2p shell and out of the cell, while the valence electrons relax, without spin, and the atoms and the other core electrons are held. That cost less the 1s level's depth is set against its mean over eight O, or two atoms of that metal, drawn at random from the perfect cell, and the difference is added to the initial-state shift. A defect's cell is aligned with the perfect one on the levels of the half of the atoms that lie furthest from the defect. The atoms described are any hydroxyl's O, the nearest metal to any H on metal and, where electrons are trapped, the nearby metal or pair of metals whose spheres gain most s electrons in r²SCAN. Beside an H, those must also match the metals that hold the electrons in our DFT code. If that leaves no O or no metal, the most changed one is added, which is that within 4 Å whose 1s level the defect moves most, up or down. In, Ga and Zn count as bonded to O within 2.65, 2.35 and 2.5 Å, and to H within 2.45, 2.2 and 2.25, and H to O within 1.3.", "film's_making": "The film is modelled by 7 cubic, periodic and stoichiometric cells of 162 atoms, with no surface and no hydrogen of their own. A learned potential cooled each from a melt, at 10 K/ps from 1,900 to 700 K, at no pressure. 1 more of this film's cells was dropped for beginning to crystallise. r²SCAN relaxed the cells to zero pressure, though a cube keeps a shear stress of about 1 GPa, and aged them: it put a vacancy (neutral, and +2) or a proton at each O, or a hydride beside each metal atom, relaxed, undid that and relaxed again, and kept any form that was over 0.04 eV lower with no O–O or metal–metal bond. A wider search can still find lower ones. A sputtered or ALD film isn't made so, and its structure may differ.", "known_errors": "An initial-state shift can have the wrong sign beside a defect: in our first 450 or so defects, r²SCAN's hole added 0.4 to 1.0 eV at a hydroxyl, and took 0.3 to 1.0 eV from a metal with trapped electrons, 0.2 ± 0.1 from a hydride's metal and 0.1 ± 0.2 from an O beside a vacancy. Beside a charged defect that was alone, with no free carriers, the shifts would be roughly 0.2 eV higher for each positive charge and lower for each negative one, which can be 100% of them, and that isn't added. The few drawn atoms leave the zero of the shifts with a hole unsure by about 0.04 eV, or 8% of a shift of 0.5 eV. In five defects' cells, a cutoff of 600 eV or four k-points moved r²SCAN's shifts by at most 0.01 eV, or 2% of their mean size. Between gases, such shifts were within about 5% of those of PySCF with all electrons, though each metal had only two or three gases. No larger cell was tried, and no second code has repeated a film.", "lab_check": "Against hydroxyls' measured O 1s shifts in eight crystalline hydroxides and oxyhydroxides, r²SCAN's were 14% (0.16 eV) off on average, mostly too small, which passes our bar of 25%. LAK's and HSE06's were 12% off. In amorphous InGaZnO₄, ZnGa₂O₄ and ZnAl₂O₄, seven separations of O 1s from a metal's line, less the same in that metal's own oxide, were 92% (0.23 eV) off in r²SCAN, which misses that bar, though the sources themselves scatter by 0.1 to 0.3 eV. The shifts of metal–metal bonds in GaSe and InSe had the right sign and were 33% too small, but are too few for a test. No shift at a vacancy or a hydride was checked.", "series": "XPS shifts: added H atoms in amorphous In–Ga–Zn oxide (In:Ga:Zn = 5:1:6)", "cell": {"name": "cell 7, site 121", "atoms_with_no_defect": "In30 Ga6 Zn36 O90", "side_Å": 12.73, "film's_density_g/cm³": 6.14}, "charge": "−1", "hydrogen_is": "H on metal", "atoms_within_4_Å_of_the_defect_or_described_below,_by_their_numbers_in_this_cell,_xyz_in_Å": "H 162: 0.00 0.00 0.00; Zn 66: -0.58 0.30 1.46; Zn 63: 1.22 0.99 -0.71; O 159: -1.88 -1.40 1.26; O 137: 0.73 -0.38 -2.57; O 116: 2.79 0.03 -0.05; O 83: 0.94 2.68 0.28; In 17: -1.16 -1.35 -2.53; O 79: -1.57 1.96 1.84; O 121: -1.46 2.39 -1.48; O 80: -0.54 -2.84 -1.33; O 132: 1.18 -2.45 1.78; In 15: -0.70 -3.20 0.76; O 118: -0.17 -0.15 3.36; Zn 44: 2.75 -1.82 0.82; In 9: -0.99 3.39 0.38; Zn 69: 2.68 -1.05 -2.11; O 136: 1.53 2.37 -2.28; Ga 34: -3.43 -1.23 0.20; O 157: -3.65 0.54 -0.09; Zn 65: 1.60 -0.97 3.33; Ga 32: -0.25 2.59 -2.84; O 127: 2.64 -2.63 -1.05; Zn 60: -1.64 -1.52 3.25; O 113: -2.43 0.19 -3.13; Zn 64: -3.37 1.38 1.63", "about_this_form": ["This form came from a search for H on metal, which usually isn't the lowest at this charge: in r²SCAN a hydroxyl beside a metal–metal bond is often lower.", "The film doesn't go back once this defect is undone, so its changes include a lasting rearrangement."], "atoms": [{"line": "O 1s of atom 159", "is": "the most changed O within 4 Å", "neighbours_(and_how_many_O_each_metal_has)": "Ga at 1.89 Å (4 O), Zn at 2.01 Å (4 O), Zn at 2.15 Å (3 O), In at 2.21 Å (6 O)", "from_the_defect_Å": 2.66, "in_the_perfect_film": "Ga at 1.85 Å (4 O), Zn at 1.94 Å (4 O), In at 2.14 Å (6 O)", "moved_from_there_Å": 0.12, "initial-state_shift_in_r²SCAN_eV": 0.45, "of_which_the_change_from_the_perfect_film_eV": 0.54, "shift_with_the_hole_eV": {"r²SCAN": 0.57, "LAK": 0.58, "HSE06": 0.58}}, {"line": "Zn 2p of atom 66", "is": "the nearest metal to an H on metal", "neighbours": "O at 1.97, 2.00 and 2.15 Å; H at 1.60 Å; nearest metal Zn at 2.77 Å", "from_the_defect_Å": 1.6, "in_the_perfect_film": "O at 1.91, 1.93, 2.09 and 2.12 Å; nearest metal Zn at 2.80 Å", "moved_from_there_Å": 1.33, "initial-state_shift_in_r²SCAN_eV": 0.89, "of_which_the_change_from_the_perfect_film_eV": 0.28, "shift_with_the_hole_eV": {"r²SCAN": 0.74, "LAK": 0.75, "HSE06": 0.73}}], "other_atoms_within_4_Å": {"columns": "the atom (and its neighbours), its distance from the defect in Å, its initial-state shift in r²SCAN, and the change in that from the perfect film, in eV", "rows": ["Zn 63 (4 O and 1 H, was 4 O) 1.72 0.17 -0.05", "O 137 (In2Zn2) 2.70 -0.02 -0.29", "O 116 (InZn3) 2.79 -0.34 -0.12", "O 83 (InZn3) 2.85 -0.55 -0.45", "In 17 (5 O) 3.09 0.28 -0.03", "O 79 (InZn3) 3.11 0.55 0.35", "O 121 (In2Ga) 3.17 0.01 -0.06", "O 80 (In2Zn) 3.18 -0.19 0.09", "O 132 (In2Zn2) 3.25 -0.25 0.10", "In 15 (6 O) 3.36 0.22 0.24", "O 118 (Zn4) 3.37 0.53 -0.04", "Zn 44 (5 O) 3.40 -0.62 0.07", "In 9 (5 O) 3.55 0.11 -0.23", "Zn 69 (5 O) 3.57 -0.35 -0.17", "O 136 (GaZn3) 3.63 0.28 -0.47", "Ga 34 (4 O) 3.65 0.16 0.25", "O 157 (InGaZn) 3.69 -0.12 0.07", "Zn 65 (4 O) 3.81 0.36 0.13", "Ga 32 (4 O) 3.85 0.13 -0.09", "O 127 (Zn4) 3.87 -0.41 -0.03", "Zn 60 (4 O) 3.95 0.50 0.23", "O 113 (In3Zn) 3.97 0.05 0.02", "Zn 64 (4 O) 3.99 -0.13 0.08"]}, "initial-state_shifts_in_r²SCAN_of_the_cell's_90_O": {"mean_change_from_the_perfect_film_of_the_13_within_4_Å_eV": -0.02, "greatest_eV": {"here": 0.77, "at_the_same_sites_in_the_perfect_film": 0.75}, "number_over_+0.8_eV": {"here": 0, "at_the_same_sites_in_the_perfect_film": 0}}, "rough_addition_to_the_shifts_beside_the_defect_if_it_were_alone,_with_no_background_or_free_carriers,_as_a_point_charge_in_the_film's_calculated_static_permittivity_eV": -0.19, "mean_seconds_for_one_hole_on_16_vCPUs,_with_the_last_two_starting_from_r²SCAN's_orbitals": {"the start in PBEsol": 177, "r²SCAN": 295, "LAK": 399, "HSE06": 2224}, "run_times": ["r²SCAN ground state, with core levels and field gradients, in VASP, 2 runs (162 to 163 atoms): 378 to 623 s each on 16 vCPUs (AMD EPYC, Intel Xeon).", "single points with a core hole in r²SCAN, then LAK, then HSE06, in VASP, 2 runs (163 atoms): 3,015 to 3,177 s each on 16 vCPUs (AMD EPYC, Intel Xeon).", "LAK ground state, with core levels and field gradients, in VASP (163 atoms): 560 s on 16 vCPUs (Intel Xeon).", "HSE06 ground state, with core levels and field gradients, in VASP (163 atoms): 3,152 s on 16 vCPUs (AMD EPYC)."]}